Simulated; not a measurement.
{"formula": "BiNiON", "space_group": "P4/nmm", "property": "relaxed structure and formation energy", "method": {"name": "r²SCAN", "program": "dft", "known_error": "On compounds other than oxides and halides in our tests, it missed measured formation enthalpies by 0.06 eV per atom and volumes by 1.6% on average. Its competing phases and elements may have used any of our builds. Put on one zero, their energies agreed within 0.13 meV per atom in nine of ten, but about one magnetic run in fifty ended in another state."}, "notes": ["The values with spin–orbit coupling rest on a further run, with no atom moved. All the others leave it out. In our tests on four compounds of Pb, formation energies lay 0.12 eV per atom below measured enthalpies on average without the coupling, and 0.03 below with it.", "The hull is built from a list of measured and predicted phases of these elements, in the same method. Most of those were relaxed by a learned potential and then loosely by DFT, which in a few left the potential's cell as it was.", "In our tests the cohesive energies of 22 transition metals missed by 0.4 eV per atom on average, and a compound carries its elements' errors in proportion.", "Without spin–orbit coupling, which lowers free atoms of Tl, Pb, Bi and Po, the cohesive energy is too high.", "The states at the Fermi level are averaged over about 0.1 eV.", "Our list of phases has no other structure of this formula, so none was compared."], "caution": "Some of these results are doubtful; see the notes after them.", "structure": {"origin_choice": 2, "cell": {"a": 3.78, "c": 7.569}, "sites": [["Bi", "2c", 0.25, 0.25, 0.3268], ["Ni", "2a", 0.75, 0.25, 0], ["O", "2b", 0.75, 0.25, 0.5], ["N", "2c", 0.25, 0.25, 0.936]], "relaxed_in": "r²SCAN", "before_relaxation": {"source": "a calculated one from the Open Quantum Materials Database", "space_group": "P4/nmm", "origin_choice": 2, "cell": {"a": 3.767, "c": 7.556}, "sites": [["Bi", "2c", 0.25, 0.25, 0.3228], ["Ni", "2a", 0.75, 0.25, 0], ["O", "2b", 0.75, 0.25, 0.5], ["N", "2c", 0.25, 0.25, 0.9441]]}}, "values": {"formation_energy_eV_per_atom": -0.167, "energy_above_hull_meV_per_atom": 421, "cohesive_energy_eV_per_atom": 3.81, "band_gap_eV": 0.0, "states_at_fermi_level_per_eV_per_atom": 0.2, "unenhanced_sommerfeld_coefficient_mJ_per_K2_per_mol_of_atoms": 0.47, "density_g_per_cm3": 9.14, "volume_Å3_per_atom": 13.52, "magnetic_order": "none", "formation_energy_with_spin_orbit_eV_per_atom": -0.063, "band_gap_with_spin_orbit_eV": 0.0, "states_at_fermi_level_with_spin_orbit_per_eV_per_atom": 0.22, "dimensions_of_bonding": 3, "is_polar": false, "nearest_neighbours_Å": {"Ni–N": 1.95, "Bi–O": 2.3}, "neighbours": {"Bi": "4 O at 2.30 Å and 1 N at 2.96 Å [4 more N at 3.33 Å]", "Ni": "4 N at 1.95 Å [NiN₄, with angles of 94 and 151°]", "O": "4 Bi at 2.30 Å", "N": "4 Ni at 1.95 Å and 1 Bi at 2.96 Å"}, "shortest_distances_of_other_pairs_Å": {"Ni–Ni": 2.67, "Bi–Ni": 3.11, "Bi–Bi": 3.74}, "lowest_mixture_of_other_formulas": [{"formula": "NiO", "space_group": "Fm-3m", "share_of_atoms": 0.5, "formation_energy_eV_per_atom": -1.167, "structure_is_from": "the Materials Project"}, {"formula": "N2", "space_group": "Pa-3", "share_of_atoms": 0.25, "formation_energy_eV_per_atom": -0.016, "structure_is_from": "the Materials Project"}, {"formula": "Bi", "share_of_atoms": 0.25}], "energy_above_that_mixture_meV_per_atom": 421}, "notes_on_the_results": {"notes": ["DFT reaches this structure both by itself and after a learned potential has taken the relaxation's first steps. No distortion of lower symmetry was looked for, except any that an order of spins or orbitals brings, so the crystal may be unstable against one.", "In a separate calculation of its elastic constants at 0 K, a strain lowered the structure's energy, so it came out mechanically unstable. These values are for it undistorted.", "Through its 4 O and 1 N, Bi shares edges with 4 Bi, and corners with 4 Bi (Bi–O–Bi 111°) and 4 Ni. Through its 4 N, Ni shares edges with 4 Ni, and corners with 4 Bi and 4 Ni (Ni–N–Ni 151°).", "The strongest bonds, judged by their lengths, form layers, but the longer bonds between those add up to enough for the network to count as three-dimensional. They wouldn't if all were about 0.1 Å longer, so calling it three-dimensional says little about how firmly the layers hold.", "The formation energy is relative to rhombohedral Bi, ferromagnetic fcc Ni, O₂ molecules and N₂ molecules.", "No lower state came from starting with parallel or opposed spins.", "It has no gap, as the valence and conduction bands overlap, by at least 0.60 eV.", "With spin–orbit coupling it has no gap, as the valence and conduction bands overlap by at least 0.57 eV. Without it there is none, as they overlap by at least 0.60 eV. The two overlaps come from different k-points, so a change in them needn't all be the coupling's."]}, "run_times": {"relaxation_and_ground_state": ["The learned potential PET-OMat, first guess at the structure, which DFT may not use (8 atoms): 9 s on 4 vCPUs (Intel Xeon).", "r²SCAN single point, 11 runs: from 7 s (8 atoms, 294 k-points, light settings) to 21 s (16 atoms, 196 k-points, spin-polarised, light settings) on 4 vCPUs (AMD EPYC), summing to 2.1 min.", "r²SCAN single point, 2 runs (16 atoms, spin-polarised, light settings): 7 s (147 k-points) and 12 s (192 k-points) on 16 vCPUs (AMD EPYC).", "r²SCAN relaxation, 2 runs (8 atoms): 12 s (128 k-points, 6 steps) and 45 s (384 k-points, 16 steps) on 4 vCPUs (AMD EPYC).", "r²SCAN relaxation (8 atoms, 784 k-points, 10 steps): 14 s on 16 vCPUs (AMD EPYC).", "r²SCAN single point with band energies, 3 runs (8 atoms, 432 k-points): from 11 s (bands at 6 k-points) to 21 s (bands at 175 k-points) on 4 vCPUs (AMD EPYC), summing to 44 s.", "r²SCAN single point with band energies (8 atoms, 432 k-points, bands at 614 k-points): 19 s on 16 vCPUs (Intel Xeon).", "r²SCAN single point with density of states (8 atoms, 216 k-points, 1,728-point k-mesh for the density of states): 15 s on 4 vCPUs (AMD EPYC).", "r²SCAN+SOC single point with density of states (8 atoms, 216 k-points, 1,728-point k-mesh for the density of states): 15 s on 16 vCPUs (AMD EPYC).", "r²SCAN+SOC single point with band energies (8 atoms, 216 k-points, bands at 12 k-points): 20 s on 4 vCPUs (AMD EPYC).", "Together these used 36 vCPU-minutes."]}}